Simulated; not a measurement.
{"formula": "CaMg2As2", "space_group": "P-3m1", "property": "point defect", "of": {"defect": "Pr on Ca's site"}, "method": {"name": "r²SCAN supercell at one k-point, searched from several starting structures in PBEsol, corrected for its size, and set against HSE06's band edges, with the 4f electrons of Pr held in the core, as many as Pr³⁺ has", "program": "VASP 6.6.1, with our DFT code for the band edges and the permittivity, and pydefect 0.10.1 for the correction", "known_error": "This sort of defect wasn't checked systematically, but donors' levels deeper than 0.1 eV were 0.4 eV from measured ones on average, and anion vacancies' 0.6 eV; any level at which the 4f shell of Pr gains or loses an electron is missing, and so is any charge that needs one; formation energies were 0.5 eV off for Schottky and Frenkel pairs, nearly all in halides, and a like calculation of neutral oxygen vacancies was 0.8 eV off."}, "notes": ["Charges from +1 to −1 were calculated, in a supercell of 50 atoms whose images lie 10.4 Å apart. There, at one mean-value k-point, away from Γ, VASP relaxed nine defect structures with PBEsol, and then, with r²SCAN, the best at each charge that the defect held. A relaxation stops, often at its first step in the second functional, once it is predicted to gain under 4 meV more in the first or 8 meV in the second, and that gain is counted. One that runs out of steps may have up to 50 meV left. The size correction (after Kumagai and Oba) uses a static permittivity of 13.2 to 15.6 by axis.", "Only the nearest neighbours are listed, so longer bonds may be left out.", "The remaining notes are on the crystal's structure and ground state.", "The gap in r²SCAN is typically 20 to 30% too narrow, by our tests."], "caution": "Some of these results are doubtful; see the notes after them.", "values": {"host_band_gap_eV": 1.91, "stable_charges": [1, 0], "transition_levels": [{"charges": "+1/0", "above_valence_band_eV": 1.61, "below_conduction_band_eV": 0.3}], "formation_energy_with_fermi_level_at_valence_band_top_eV": {"+1": -1.16, "0": 0.44}, "formation_energy_with_fermi_level_in_mid_gap_eV": -0.21, "growth_for_these_energies": {"favours_the_defect": "most", "chemical_potentials_from_elements_at_0_K_eV": {"Pr": -1.55, "Ca": -1.72}, "in_equilibrium_with": ["elemental Mg", "solid Mg₃As₂ from the Materials Project", "solid PrAs from the Materials Project"]}, "unpaired_electrons_outside_4f_shells": {"+1": 0, "0": 1}}, "structure": {"cell": {"a": 4.347, "c": 7.117}, "sites": [["Ca", "1a", 0, 0, 0], ["Mg", "2d", "1/3", "2/3", 0.3662], ["As", "2d", "1/3", "2/3", 0.7492]], "relaxed_in": "r²SCAN", "starting_structure": "a measured one from the Crystallography Open Database"}, "ground_state": {"method": "r²SCAN", "program": "our DFT code", "energy_above_hull_meV_per_atom": 0, "magnetic_order": "none"}, "notes_on_the_results": {"notes": ["Aligned by the mean electrostatic potential, HSE06's valence-band top lies 0.21 eV below r²SCAN's, and its conduction-band bottom 0.04 eV above r²SCAN's, whose gap is 1.66 eV with the supercell's settings. Unless it is said below, a deep level stays put while those edges move, so its depth changes by that edge's shift.", "At a charge of 0 the electron has a wide orbital made of the band's own states, so that electron's energy is counted from the conduction-band bottom, and moves with it from r²SCAN to HSE06.", "At a charge of +1, it has 6 As at 3.07 Å and 6 Mg at 3.65 Å, where Ca had 6 As at 3.08 Å and 6 Mg at 3.62 Å. At a charge of 0, with one unpaired electron and 42% of the atoms' spin on one Pr, it has 6 As at 3.08 Å and 6 Mg at 3.64 Å, where Ca had 6 As at 3.08 Å and 6 Mg at 3.62 Å.", "The following capture's numbers are only for information, and aren't settled, since a carrier has a wide orbital, which so small a cell confines. At a charge of 0 the defect can capture a hole from the valence-band top, which frees 1.61 eV. The atoms then move, by 0.6 amu^½ Å in mass-weighted distance, and give 0.11 eV to phonons, so the emission peaks at 1.50 eV. Of that relaxation, 0.09 eV is the correction for the cell's size, mostly for the ions' polarisation beyond it. The motion and its forces are only those within the cell. They relax too little within the cell for the phonons' energy to be told from noise, but by a classical estimate the band is 0.17 eV wide at half its height at 300 K. As it came, that energy is 29 meV, for a Huang–Rhys factor of 3.6, which is only for information. The two states' parabolas cross 5.3 eV up, which is the classical barrier to capture without light. Any error in HSE06's gap passes into these energies.", "The 4f electrons of Pr are held in the core, so any band edge, level or trapping that they would bring is left out. At a charge of −1 the extra electrons spread widely from each of the search's usual starting structures that settled in PBEsol, whose conduction band lies too low. So three distorted starting structures were relaxed again at a k-point where that band lies 0.43 eV higher. None gave a settled structure with those electrons localised in the gap. A DX centre isn't ruled out.", "These further numbers aren't settled. A state at a charge of −1 isn't counted, since a carrier is too loosely held for this method to be trusted on its energy. If it is counted, then by r²SCAN's own states, at +1, 0 and −1, (0/−1) lies 0.04 eV below the conduction-band bottom. A carrier in a wide orbital is counted from its band edge there, and moves with it from r²SCAN to HSE06. The energy of so spread an electron depends on the cell. At its one k-point, the perfect crystal's lowest empty level lies 0.06 eV above the conduction-band bottom.", "With the Fermi level less than 1.16 eV above the valence-band top its energy is below zero, so it would form until it had pushed the Fermi level back."]}, "run_times": {"this_property": ["Our DFT code, r²SCAN single point (5 atoms, 108 k-points): 4 s on 4 vCPUs (AMD EPYC).", "Our DFT code, HSE06 single point with band energies (5 atoms, 108 k-points, bands at 2 k-points): 23 s on 16 vCPUs (AMD EPYC).", "Our DFT code, r²SCAN single point with band energies (5 atoms, 196 k-points, bands at 4 k-points): 5 s on 4 vCPUs (AMD EPYC).", "Our DFT code, r²SCAN DFPT Γ-point phonons, permittivity and Born charges with their ground state (5 atoms, 144 k-points, 405-point k-mesh for the density and further k-points of its own for the field's response): 19 s on 16 vCPUs (AMD EPYC).", "pydefect, finite-size charge corrections, 11 runs: 2 s each on 4 vCPUs, summing to 22 s.", "Its runs, timed or not, include those on the perfect crystal, and any on an element, but not those behind its hull of competing phases."]}}